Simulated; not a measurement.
{"formula": "BaSnF6", "space_group": "R-3m", "property": "elastic stiffness", "method": {"name": "r²SCAN, from the stresses under strains of about 1% with the atoms relaxed, at 0 K", "program": "dft", "known_error": "In our tests of r²SCAN on semiconductors and insulators without moments, the bulk modulus was typically 6% from the measured one (167 crystals), and the shear modulus 4%, mostly too high (57)."}, "notes": ["The constants are the independent ones, in Voigt's notation, with x along a and y in the plane of a and b.", "The first three moduli are a polycrystal's, as Hill's means of Reuss's and Voigt's bounds, and they give the sound speeds and the Debye temperature. The hydrostatic bulk modulus is a single crystal's, in the limit of zero pressure. The minimum conductivity is Cahill's estimate of what vibrations alone would carry in the same solid fully disordered, at high temperature, and isn't the crystal's.", "An elastically stable crystal can still have unstable vibrations.", "The values leave out spin–orbit coupling.", "The remaining notes are on the crystal's structure and ground state.", "The gap of a halide in r²SCAN is typically 25 to 35% too narrow, by our tests."], "caution": "The crystal's structure or ground state is in some doubt; see the notes after the results.", "structure": {"cell": {"a": 7.518, "c": 7.418}, "sites": [["Ba", "3a", 0, 0, 0], ["Sn", "3b", 0, 0, 0.5], ["F", "18h", 0.119, 0.881, 0.6644]], "relaxed_in": "r²SCAN", "starting_structure": "a calculated one from the Alexandria database"}, "values": {"bulk_modulus_GPa": 56.6, "shear_modulus_GPa": 25.0, "young_modulus_GPa": 65.4, "poisson_ratio": 0.31, "elastically_stable": true, "elastic_constants_GPa": {"C11": 97.7, "C12": 44.4, "C13": 27.5, "C33": 115, "C44": 17.9, "C14": -3.1}, "density_g_per_cm3": 5.08, "hydrostatic_bulk_modulus_GPa": 56.6, "bulk_modulus_bounds_GPa": [56.6, 56.6], "shear_modulus_bounds_GPa": [23.5, 26.6], "universal_anisotropy_index": 0.67, "bulk_over_shear_modulus": 2.26, "young_moduli_along_x_y_z_GPa": [74.3, 74.3, 105], "linear_compressibilities_along_x_y_z_per_TPa": [5.9, 5.9, 5.86], "longitudinal_sound_speed_km_per_s": 4.21, "transverse_sound_speed_km_per_s": 2.22, "mean_sound_speed_km_per_s": 2.48, "debye_temperature_K": 299, "minimum_lattice_thermal_conductivity_W_per_m_K": 0.79}, "ground_state": {"method": "r²SCAN", "program": "dft", "energy_above_hull_meV_per_atom": 6, "magnetic_order": "none"}, "notes_on_the_results": {"notes": ["The remaining notes are on the crystal's structure and ground state.", "The crystal lies 6 meV per atom above another structure of this formula, one from the Materials Project in space group R-3."]}, "run_times": {"this_property": ["r²SCAN relaxation in a fixed cell for the elastic constants, 4 runs (8 atoms, 160 k-points, 3 steps): 7 to 9 s each on 16 vCPUs (AMD EPYC), summing to 32 s."]}}